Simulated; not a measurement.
{"formula": "Ca7As3N2", "space_group": "Cmmm", "property": "relaxed structure and formation energy", "method": {"name": "r²SCAN+rVV10", "program": "dft", "known_error": "On layered crystals in our tests, it missed measured formation enthalpies by 0.08 eV per atom and volumes by 1.9% on average. Its competing phases and elements may have used any of our builds. Put on one zero, their energies agreed within 0.13 meV per atom in nine of ten, but about one magnetic run in fifty ended in another state."}, "notes": ["A learned potential took the relaxation's first steps, and DFT finished it. No distortion of lower symmetry was looked for, except any that an order of spins or orbitals brings, so the crystal may be unstable against one.", "The hull is built from a list of measured and predicted phases of these elements, in the same method. Most of those were relaxed by a learned potential and then loosely by DFT, which in a few left the potential's cell as it was.", "The states at the Fermi level are averaged over about 0.1 eV.", "A label such as Ca1 counts that element's sites, in the structure's order.", "The formation energy is relative to fcc Ca, grey As and N₂ molecules.", "Our list of phases has no other structure of this formula, so none was compared."], "caution": "Some of these results are doubtful; see the notes after them.", "structure": {"cell": {"a": 4.744, "b": 24.042, "c": 4.594}, "sites": [["Ca", "2a", 0, 0, 0], ["Ca", "4i", 0, 0.1981, 0], ["Ca", "4i", 0, 0.401, 0], ["Ca", "4j", 0, 0.0987, 0.5], ["As", "2c", 0.5, 0, 0.5], ["As", "4j", 0, 0.3147, 0.5], ["N", "4i", 0, 0.0995, 0]], "relaxed_in": "r²SCAN+rVV10", "before_relaxation": {"source": "a calculated one from the Alexandria database", "space_group": "Cmmm", "cell": {"a": 4.788, "b": 24.31, "c": 4.642}, "sites": [["Ca", "2a", 0, 0, 0], ["Ca", "4i", 0, 0.1976, 0], ["Ca", "4i", 0, 0.4009, 0], ["Ca", "4j", 0, 0.0988, 0.5], ["As", "2c", 0.5, 0, 0.5], ["As", "4j", 0, 0.3145, 0.5], ["N", "4i", 0, 0.0995, 0]]}}, "values": {"formation_energy_eV_per_atom": -1.215, "energy_above_hull_meV_per_atom": 110, "cohesive_energy_eV_per_atom": 4.07, "band_gap_eV": 0.0, "states_at_fermi_level_per_eV_per_atom": 0.39, "unenhanced_sommerfeld_coefficient_mJ_per_K2_per_mol_of_atoms": 0.91, "density_g_per_cm3": 3.38, "volume_Å3_per_atom": 21.83, "magnetic_order": "none", "dimensions_of_bonding": 2, "is_polar": false, "nearest_neighbours_Å": {"Ca–N": 2.3, "Ca–As": 3.09}, "neighbours": {"Ca1, Ca3 and Ca4": "2 N at 2.30 to 2.39 Å (179 to 180° apart), 8 Ca at 3.30 to 3.36 Å and 4 As at 3.09 to 3.35 Å [CaN₂As₄ octahedron, uneven bonds, angles 86 to 97°]", "Ca2": "1 N at 2.37 Å, 6 Ca (2 at 3.32, 2 at 3.36 and 2 at 3.44 Å) and 6 As (4 at 3.32 and 2 at 3.62 Å)", "As1": "12 Ca (4 at 3.30, 4 at 3.31 and 4 at 3.35 Å)", "As2": "10 Ca at 3.09 to 3.62 Å", "N": "6 Ca (2 at 2.30, 3 at 2.37 and 1 at 2.39 Å)"}, "lowest_mixture_of_other_formulas": [{"formula": "Ca3AsN", "space_group": "Pnma", "share_of_atoms": 0.764, "formation_energy_eV_per_atom": -1.329, "structure_is_from": "the Materials Project"}, {"formula": "Ca5As4", "space_group": "Cmce", "share_of_atoms": 0.208, "formation_energy_eV_per_atom": -1.366, "structure_is_by_analogy": true}, {"formula": "Ca2AsN3", "space_group": "Cmce", "share_of_atoms": 0.028, "formation_energy_eV_per_atom": -0.875, "structure_is_by_analogy": true}], "energy_above_that_mixture_meV_per_atom": 110}, "notes_on_the_results": {"notes": ["Through its 4 to 6 As and 1 to 2 N, each Ca shares faces with 8 Ca, edges with 3 to 7 Ca, and corners with 18 to 22 Ca.", "The strongest bonds, judged by their lengths, form layers, and the shortest contact between those is Ca–Ca at 3.44 Å. The longer bonds between the layers, of which the shortest is Ca–As at 3.62 Å, would make it count as three-dimensional if all were about 0.1 Å shorter, so calling it layered says little about how firmly the layers hold.", "No moments survive from a start with parallel spins.", "The Ca–Ca contact of 3.44 Å isn't counted as a bond, but is at most 5% longer than the bonds in Ca metal, so the crystal's bonding may well be three-dimensional after all."]}, "run_times": {"relaxation_and_ground_state": ["The learned potential PET-MAD, first guess at the structure, which DFT may not use (12 atoms): 27 s on 4 vCPUs (AMD EPYC).", "r²SCAN+rVV10 single point, 2 runs (12 atoms): 17 s (128 k-points, light settings) and 55 s (48 k-points, spin-polarised) on 4 vCPUs (Intel Xeon).", "r²SCAN+rVV10 single point, 2 runs (12 atoms): 14 s (128 k-points, spin-polarised, light settings) and 26 s (336 k-points) on 16 vCPUs.", "r²SCAN+rVV10 relaxation (12 atoms, 144 k-points, 5 steps): 9 s on 16 vCPUs (AMD EPYC).", "r²SCAN+rVV10 single point with band energies (12 atoms, 243 k-points, bands at 152 k-points): 15 s on 16 vCPUs (AMD EPYC).", "Together these used 24 vCPU-minutes."]}}